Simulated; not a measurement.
{"formula": "NiCO3", "space_group": "R-3c", "property": "relaxed structure and ground state", "method": {"name": "r²SCAN+U (U = 2.4 eV on Ni)", "program": "dft", "in_general": "The crystal is relaxed with density functional theory in a plane-wave PAW code, using r²SCAN+U, with spin. That is r²SCAN, a meta-GGA functional, with Dudarev's U of 1.4 eV on Ti, 1 eV on V, 1 eV on Cr, 1.7 eV on Mn, 2.5 eV on Fe, 2.3 eV on Co, 2.4 eV on Ni, 2.7 eV on Mo and 3 eV on W. DFT starts from a learned potential's guess (PET-MAD or PET-OMat) where that lies near the starting structure, and from the starting structure too where the guess goes far. A few collinear magnetic orders are tried wherever a moment survives, and the relaxation keeps the starting symmetry unless such an order, or an order of the orbitals, lowers it. All this is at 0 K, for perfectly ordered crystals, without zero-point energy, spin–orbit coupling or long-range dispersion forces. Each U acts on the metal's d orbitals, made orthogonal to its neighbours' orbitals. Shinagawa et al. fitted the values to oxides' enthalpies and cathodes' voltages (2026, arXiv:2611.35542), and we refitted V's and Fe's to measured enthalpies, since theirs act on other orbitals and are too strong on these. With a U the d electrons can settle in several states, so the DFT code searches for the lowest within the cell. Where its orbitals have less symmetry than the crystal, the atoms are free to follow. Bonding puts some charge into orbitals that are formally empty, most often under 0.4 of an electron for each orbital and spin, but up to about 0.75 in those that point at the anions around trivalent or tetravalent Mn or Ni. So a d shell's printed occupations add up to more than its ion's count, by about 0.3 for a divalent ion in an oxide, 1 for a trivalent one, 2 for a tetravalent one, and 2 to 4.5 where it is formally empty.", "caveats": ["The reference energies of O₂, F₂, Cl₂ and each metal with a U, and most values of U, were fitted to measured formation enthalpies, which may have included this crystal's."]}, "structure": {"cell": {"a": 4.608, "c": 14.694}, "sites": [["Ni", "6b", 0, 0, 0], ["C", "6a", 0, 0, 0.25], ["O", "18e", 0.2787, 0, 0.25]], "relaxed_in": "r²SCAN+U (U = 2.4 eV on Ni)", "starting_structure": "a measured one from the Crystallography Open Database", "before_relaxation": {"space_group": "R-3c", "cell": {"a": 4.612, "c": 14.735}, "sites": [["Ni", "6b", 0, 0, 0], ["C", "6a", 0, 0, 0.25], ["O", "18e", 0.2799, 0, 0.25]]}}, "values": {"volume_Å3_per_atom": 9.01, "density_g_per_cm3": 4.38, "formation_energy_eV_per_atom": -1.506, "band_gap_eV": 4.06, "least_direct_gap_eV": 4.12, "magnetic_order": "antiferromagnetic", "net_spin_moment_μB_per_formula_unit": 0.0, "largest_atomic_spin_moment_μB": 1.72}, "measured": ["Measured at an unlisted temperature: a = 4.612 Å and c = 14.735 Å (Pertlik, Acta Crystallographica C, 1986; COD 9007712). The relaxed volume is 0.5% smaller. In the measured cell, the relaxed fractional coordinates put every atom within 0.01 Å of its measured place."], "notes_on_the_results": {"notes": ["Relaxed NiCO₃: space group R-3c, 10 atoms in the primitive cell, 9.01 Å³ per atom, 4.38 g/cm³", "Neighbours: Ni has 6 O at 2.08 Å [NiO₆ octahedron]. C has 3 O at 1.28 Å. O has 1 C at 1.28 Å and 2 Ni at 2.08 Å. The shortest Ni–Ni distance is 3.62 Å.", "Formation energy: −1.506 eV per atom, from Ni's fitted energy, graphite (space group P6_3/mmc) and O₂'s fitted energy.", "Magnetism: antiferromagnetic, with no net moment. Spins are opposed in all of the Ni–Ni pairs at 3.62 Å and in none at 4.61 Å. The spins form alternating (001) layers, 2.4 Å apart. The moments within atomic spheres, whose radii are about 0.4 of each atom's shortest bond and so grow with it, are Ni ±1.72 μB.", "This is the lowest state found from seven collinear starts. On the structure relaxed from parallel spins, rougher runs with fewer k-points give the states these energies in meV per Ni, by the share of Ni–Ni pairs that are opposed: this order (all at 3.62 Å and none at 4.61 Å), −4.4; 2/3 at 3.62 Å and 2/3 at 4.61 Å, −2.6; half at 3.62 Å and none at 4.61 Å, −2.1; half at 3.62 Å and 2/3 at 4.61 Å, −1.0; parallel, 0. With the full k-points, and relaxed only where that promised a gain, this state lies 4.4 meV per Ni below parallel spins. This order promised next to none, so its structure is the one to which the parallel start relaxed. In the rougher runs, another order has nearly this one's energy, and a gap in r²SCAN+U that is about 0.4 eV narrower. The list leaves out further states, from +0.8 up.", "Occupations of the d shells' natural orbitals, out of 1 for each spin, with U = 2.4 eV on Ni: Ni, majority 1.00 × 3, 0.99 × 2 and minority 1.00 × 3, 0.13 × 2.", "Band gap (r²SCAN+U): 4.06 eV, indirect, from the zone-boundary point k = (0.5, 0, 0.5) to a point near k = (0.02, 0.38, 0.44). The least direct gap is 4.12 eV, at the zone-boundary point k = (0.5, 0, 0.5). Here k is in the reciprocal axes of the conventional cell."]}, "run_times": {"this_calculation": ["r²SCAN+U single point, 12 runs: from 2 s (10 atoms, 108 k-points, light settings) to 21 s (10 atoms, 448 k-points, spin-polarised) on 4 vCPUs (AMD EPYC), summing to 1.8 min.", "r²SCAN+U relaxation (10 atoms, 100 k-points, spin-polarised, 4 steps): 27 s on 4 vCPUs (AMD EPYC).", "r²SCAN+U single point with band energies, 2 runs (10 atoms, 448 k-points, spin-polarised): 9 s (bands at 140 k-points) and 16 s (bands at 86 k-points) on 16 vCPUs (AMD EPYC).", "Together these used 16 vCPU-minutes."]}}